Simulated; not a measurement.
{"formula": "Ba2ZrF8", "space_group": "Pnma", "property": "infrared spectrum", "method": {"name": "r²SCAN, from the harmonic vibrations at Γ and the Born charges", "program": "dft", "known_error": "In our tests of r²SCAN on 200 measured infrared and Raman lines of 41 crystals, half of the frequencies were within 1.6% and nine in ten within 7%, soft ones worst, but no intensity was compared with a measurement."}, "notes": ["By symmetry, the optical modes are 19Ag + 14B1g + 19B2g + 14B3g, seen in Raman spectra alone; 18B1u + 13B2u + 18B3u, seen in infrared spectra alone; and 14Au, seen in neither.", "Only a few kinds of bond are examined in naming a mode's motion, so it may also stretch others.", "The lines are at their harmonic, transverse frequencies. Stability away from Γ wasn't calculated. Intensities are areas, averaged over directions and for a mole of the formula as it's written. A relative one has the largest as 100, and is null where symmetry forbids the line. Brackets give the direction of the field that is absorbed. Only the main shares of the kinetic energy are given.", "The remaining notes are on the crystal's structure and ground state.", "The gap of a halide in r²SCAN is typically 25 to 35% too narrow, by our tests."], "values": {"infrared_active_lines": 49, "strongest_line_cm-1": 450, "its_intensity_km_per_mol": 461, "total_intensity_km_per_mol": 2949, "highest_polar_longitudinal_frequency_cm-1": 532, "lines": [{"frequency_cm-1": 51, "symmetry": "Ag", "relative_intensity": null, "raman_active": true, "kinetic_energy": "Ba 52%, F 27%, Zr 21%"}, {"frequency_cm-1": 57, "symmetry": "B1u (∥ c)", "relative_intensity": 0, "raman_active": false, "kinetic_energy": "Ba 68%, F 17%"}, {"frequency_cm-1": 59, "symmetry": "B3g", "relative_intensity": null, "raman_active": true, "kinetic_energy": "F 45%, Ba 37%, Zr 18%"}, {"frequency_cm-1": 59, "symmetry": "Au", "relative_intensity": null, "raman_active": false, "kinetic_energy": "Ba 60%, F 27%"}, {"frequency_cm-1": 60, "symmetry": "B2u (∥ b)", "relative_intensity": 0, "raman_active": false, "kinetic_energy": "F 88%"}, {"frequency_cm-1": 60, "symmetry": "B3u (∥ a)", "relative_intensity": 0, "raman_active": false, "kinetic_energy": "Ba 69%, F 30%"}, {"frequency_cm-1": 61, "symmetry": "Ag", "relative_intensity": null, "raman_active": true, "kinetic_energy": "Ba 62%, F 22%, Zr 16%"}, {"frequency_cm-1": 64, "symmetry": "B1g", "relative_intensity": null, "raman_active": true, "kinetic_energy": "F 93%", "motion": "turns ZrF₈ groups"}, {"frequency_cm-1": 70, "symmetry": "B1g", "relative_intensity": null, "raman_active": true, "kinetic_energy": "Ba 64%, F 18%, Zr 18%"}, {"frequency_cm-1": 72, "symmetry": "Au", "relative_intensity": null, "raman_active": false, "kinetic_energy": "Ba 68%, F 31%"}, {"frequency_cm-1": 74, "symmetry": "B2g", "relative_intensity": null, "raman_active": true, "kinetic_energy": "Ba 90%"}, {"frequency_cm-1": 78, "symmetry": "Ag", "relative_intensity": null, "raman_active": true, "kinetic_energy": "Ba 76%, F 22%"}, {"frequency_cm-1": 83, "symmetry": "B3g", "relative_intensity": null, "raman_active": true, "kinetic_energy": "Ba 69%, F 29%"}, {"frequency_cm-1": 84, "symmetry": "B2g", "relative_intensity": null, "raman_active": true, "kinetic_energy": "Ba 56%, F 42%"}, {"frequency_cm-1": 85, "symmetry": "Au", "relative_intensity": null, "raman_active": false, "kinetic_energy": "F 72%, Ba 20%", "motion": "bends ZrF₈ groups"}, {"frequency_cm-1": 85, "symmetry": "B1g", "relative_intensity": null, "raman_active": true, "kinetic_energy": "Ba 62%, F 25%"}, {"frequency_cm-1": 86, "symmetry": "B3g", "relative_intensity": null, "raman_active": true, "kinetic_energy": "F 80%, Ba 16%", "motion": "bends ZrF₈ groups"}, {"frequency_cm-1": 86, "symmetry": "B2u (∥ b)", "relative_intensity": 4, "raman_active": false, "kinetic_energy": "Ba 73%, F 27%"}, {"frequency_cm-1": 87, "symmetry": "B3u (∥ a)", "relative_intensity": 9, "raman_active": false, "kinetic_energy": "Ba 84%"}, {"frequency_cm-1": 90, "symmetry": "B2g", "relative_intensity": null, "raman_active": true, "kinetic_energy": "Ba 93%"}, {"frequency_cm-1": 93, "symmetry": "B1u (∥ c)", "relative_intensity": 4, "raman_active": false, "kinetic_energy": "Ba 78%"}, {"frequency_cm-1": 99, "symmetry": "B1u (∥ c)", "relative_intensity": 1, "raman_active": false, "kinetic_energy": "Ba 54%, F 45%"}, {"frequency_cm-1": 101, "symmetry": "Ag", "relative_intensity": null, "raman_active": true, "kinetic_energy": "Ba 83%"}, {"frequency_cm-1": 105, "symmetry": "B3u (∥ a)", "relative_intensity": 32, "raman_active": false, "kinetic_energy": "Ba 46%, F 32%, Zr 22%"}, {"frequency_cm-1": 108, "symmetry": "B3g", "relative_intensity": null, "raman_active": true, "kinetic_energy": "F 57%, Ba 34%"}, {"frequency_cm-1": 111, "symmetry": "Ag", "relative_intensity": null, "raman_active": true, "kinetic_energy": "F 46%, Ba 35%, Zr 19%", "motion": "shifts ZrF₈ groups"}, {"frequency_cm-1": 112, "symmetry": "B1u (∥ c)", "relative_intensity": 4, "raman_active": false, "kinetic_energy": "Ba 48%, F 32%, Zr 19%"}, {"frequency_cm-1": 113, "symmetry": "Au", "relative_intensity": null, "raman_active": false, "kinetic_energy": "F 51%, Ba 35%"}, {"frequency_cm-1": 113, "symmetry": "B2u (∥ b)", "relative_intensity": 30, "raman_active": false, "kinetic_energy": "F 64%, Ba 27%"}, {"frequency_cm-1": 114, "symmetry": "B2g", "relative_intensity": null, "raman_active": true, "kinetic_energy": "Ba 52%, F 42%"}, {"frequency_cm-1": 116, "symmetry": "B1g", "relative_intensity": null, "raman_active": true, "kinetic_energy": "F 64%, Ba 31%"}, {"frequency_cm-1": 118, "symmetry": "B2u (∥ b)", "relative_intensity": 16, "raman_active": false, "kinetic_energy": "F 81%", "motion": "turns ZrF₈ groups"}, {"frequency_cm-1": 118, "symmetry": "Au", "relative_intensity": null, "raman_active": false, "kinetic_energy": "F 92%", "motion": "turns ZrF₈ groups"}, {"frequency_cm-1": 120, "symmetry": "B1g", "relative_intensity": null, "raman_active": true, "kinetic_energy": "F 72%, Ba 25%"}, {"frequency_cm-1": 122, "symmetry": "B3g", "relative_intensity": null, "raman_active": true, "kinetic_energy": "F 99%", "motion": "turns ZrF₈ groups"}, {"frequency_cm-1": 124, "symmetry": "B3u (∥ a)", "relative_intensity": 3, "raman_active": false, "kinetic_energy": "F 57%, Ba 38%"}, {"frequency_cm-1": 127, "symmetry": "Ag", "relative_intensity": null, "raman_active": true, "kinetic_energy": "F 62%, Ba 35%"}, {"frequency_cm-1": 128, "symmetry": "B2g", "relative_intensity": null, "raman_active": true, "kinetic_energy": "Zr 49%, F 36%", "motion": "shifts ZrF₈ groups"}, {"frequency_cm-1": 129, "symmetry": "B2g", "relative_intensity": null, "raman_active": true, "kinetic_energy": "Ba 47%, F 40%"}, {"frequency_cm-1": 132, "symmetry": "B1g", "relative_intensity": null, "raman_active": true, "kinetic_energy": "F 92%", "motion": "turns ZrF₈ groups"}, {"frequency_cm-1": 132, "symmetry": "B2u (∥ b)", "relative_intensity": 4, "raman_active": false, "kinetic_energy": "F 77%, Ba 20%", "motion": "turns ZrF₈ groups"}, {"frequency_cm-1": 133, "symmetry": "B3u (∥ a)", "relative_intensity": 5, "raman_active": false, "kinetic_energy": "Ba 71%, F 26%"}, {"frequency_cm-1": 136, "symmetry": "B3g", "relative_intensity": null, "raman_active": true, "kinetic_energy": "F 56%, Ba 41%"}, {"frequency_cm-1": 141, "symmetry": "Au", "relative_intensity": null, "raman_active": false, "kinetic_energy": "F 90%", "motion": "turns ZrF₈ groups"}, {"frequency_cm-1": 143, "symmetry": "B1u (∥ c)", "relative_intensity": 12, "raman_active": false, "kinetic_energy": "F 53%, Ba 41%"}, {"frequency_cm-1": 148, "symmetry": "B3u (∥ a)", "relative_intensity": 2, "raman_active": false, "kinetic_energy": "F 39%, Zr 33%, Ba 28%", "motion": "shifts ZrF₈ groups"}, {"frequency_cm-1": 153, "symmetry": "B2g", "relative_intensity": null, "raman_active": true, "kinetic_energy": "Zr 37%, Ba 34%, F 29%", "motion": "shifts ZrF₈ groups"}, {"frequency_cm-1": 156, "symmetry": "Ag", "relative_intensity": null, "raman_active": true, "kinetic_energy": "Ba 48%, F 41%"}, {"frequency_cm-1": 159, "symmetry": "B1u (∥ c)", "relative_intensity": 36, "raman_active": false, "kinetic_energy": "Ba 48%, F 41%"}, {"frequency_cm-1": 194, "symmetry": "Au", "relative_intensity": null, "raman_active": false, "kinetic_energy": "F 98%", "motion": "bends ZrF₈ groups"}, {"frequency_cm-1": 198, "symmetry": "B3u (∥ a)", "relative_intensity": 0, "raman_active": false, "kinetic_energy": "F 97%", "motion": "bends ZrF₈ groups"}, {"frequency_cm-1": 199, "symmetry": "Ag", "relative_intensity": null, "raman_active": true, "kinetic_energy": "F 96%", "motion": "bends ZrF₈ groups"}, {"frequency_cm-1": 202, "symmetry": "B1u (∥ c)", "relative_intensity": 0, "raman_active": false, "kinetic_energy": "F 96%", "motion": "bends ZrF₈ groups"}, {"frequency_cm-1": 202, "symmetry": "B2g", "relative_intensity": null, "raman_active": true, "kinetic_energy": "F 98%", "motion": "bends ZrF₈ groups"}, {"frequency_cm-1": 204, "symmetry": "B3g", "relative_intensity": null, "raman_active": true, "kinetic_energy": "F 96%", "motion": "bends ZrF₈ groups"}, {"frequency_cm-1": 208, "symmetry": "B2u (∥ b)", "relative_intensity": 2, "raman_active": false, "kinetic_energy": "F 98%", "motion": "bends ZrF₈ groups"}, {"frequency_cm-1": 214, "symmetry": "B1g", "relative_intensity": null, "raman_active": true, "kinetic_energy": "F 98%", "motion": "bends ZrF₈ groups"}, {"frequency_cm-1": 216, "symmetry": "B3u (∥ a)", "relative_intensity": 2, "raman_active": false, "kinetic_energy": "F 93%", "motion": "bends ZrF₈ groups"}, {"frequency_cm-1": 223, "symmetry": "Ag", "relative_intensity": null, "raman_active": true, "kinetic_energy": "F 77%, Zr 22%", "motion": "bends ZrF₈ groups"}, {"frequency_cm-1": 223, "symmetry": "B1g", "relative_intensity": null, "raman_active": true, "kinetic_energy": "F 99%", "motion": "bends ZrF₈ groups"}, {"frequency_cm-1": 225, "symmetry": "B1u (∥ c)", "relative_intensity": 0, "raman_active": false, "kinetic_energy": "F 98%", "motion": "bends ZrF₈ groups"}, {"frequency_cm-1": 225, "symmetry": "B2g", "relative_intensity": null, "raman_active": true, "kinetic_energy": "F 97%", "motion": "bends ZrF₈ groups"}, {"frequency_cm-1": 227, "symmetry": "Au", "relative_intensity": null, "raman_active": false, "kinetic_energy": "F 99%", "motion": "bends ZrF₈ groups"}, {"frequency_cm-1": 237, "symmetry": "B3g", "relative_intensity": null, "raman_active": true, "kinetic_energy": "F 100%", "motion": "bends ZrF₈ groups"}, {"frequency_cm-1": 240, "symmetry": "B2u (∥ b)", "relative_intensity": 0, "raman_active": false, "kinetic_energy": "F 99%", "motion": "bends ZrF₈ groups"}, {"frequency_cm-1": 247, "symmetry": "B3u (∥ a)", "relative_intensity": 23, "raman_active": false, "kinetic_energy": "F 85%", "motion": "bends ZrF₈ groups"}, {"frequency_cm-1": 254, "symmetry": "Ag", "relative_intensity": null, "raman_active": true, "kinetic_energy": "F 94%"}, {"frequency_cm-1": 256, "symmetry": "B1u (∥ c)", "relative_intensity": 36, "raman_active": false, "kinetic_energy": "F 81%, Zr 18%"}, {"frequency_cm-1": 272, "symmetry": "B3u (∥ a)", "relative_intensity": 24, "raman_active": false, "kinetic_energy": "F 75%, Zr 25%", "motion": "bends ZrF₈ groups"}, {"frequency_cm-1": 275, "symmetry": "B2g", "relative_intensity": null, "raman_active": true, "kinetic_energy": "F 98%", "motion": "bends ZrF₈ groups"}, {"frequency_cm-1": 280, "symmetry": "Ag", "relative_intensity": null, "raman_active": true, "kinetic_energy": "F 89%", "motion": "bends ZrF₈ groups"}, {"frequency_cm-1": 285, "symmetry": "B2g", "relative_intensity": null, "raman_active": true, "kinetic_energy": "F 98%"}, {"frequency_cm-1": 286, "symmetry": "B1u (∥ c)", "relative_intensity": 10, "raman_active": false, "kinetic_energy": "F 72%, Zr 27%", "motion": "bends ZrF₈ groups"}, {"frequency_cm-1": 288, "symmetry": "B3g", "relative_intensity": null, "raman_active": true, "kinetic_energy": "F 71%, Zr 29%", "motion": "bends ZrF₈ groups"}, {"frequency_cm-1": 289, "symmetry": "B2u (∥ b)", "relative_intensity": 46, "raman_active": false, "kinetic_energy": "F 68%, Zr 32%", "motion": "bends ZrF₈ groups"}, {"frequency_cm-1": 290, "symmetry": "Au", "relative_intensity": null, "raman_active": false, "kinetic_energy": "F 74%, Zr 26%", "motion": "bends ZrF₈ groups"}, {"frequency_cm-1": 293, "symmetry": "B1g", "relative_intensity": null, "raman_active": true, "kinetic_energy": "F 70%, Zr 27%", "motion": "bends ZrF₈ groups"}, {"frequency_cm-1": 300, "symmetry": "B1u (∥ c)", "relative_intensity": 19, "raman_active": false, "kinetic_energy": "F 88%", "motion": "bends ZrF₈ groups"}, {"frequency_cm-1": 301, "symmetry": "B2g", "relative_intensity": null, "raman_active": true, "kinetic_energy": "F 97%", "motion": "stretches Zr–F antisymmetrically"}, {"frequency_cm-1": 302, "symmetry": "Au", "relative_intensity": null, "raman_active": false, "kinetic_energy": "F 97%", "motion": "stretches Zr–F antisymmetrically"}, {"frequency_cm-1": 305, "symmetry": "Ag", "relative_intensity": null, "raman_active": true, "kinetic_energy": "F 72%, Zr 28%", "motion": "stretches Zr–F antisymmetrically"}, {"frequency_cm-1": 312, "symmetry": "B3u (∥ a)", "relative_intensity": 13, "raman_active": false, "kinetic_energy": "F 91%", "motion": "bends ZrF₈ groups"}, {"frequency_cm-1": 312, "symmetry": "B2u (∥ b)", "relative_intensity": 13, "raman_active": false, "kinetic_energy": "F 97%", "motion": "stretches Zr–F antisymmetrically"}, {"frequency_cm-1": 313, "symmetry": "Ag", "relative_intensity": null, "raman_active": true, "kinetic_energy": "F 92%", "motion": "bends ZrF₈ groups"}, {"frequency_cm-1": 317, "symmetry": "B1u (∥ c)", "relative_intensity": 32, "raman_active": false, "kinetic_energy": "F 82%, Zr 17%", "motion": "bends ZrF₈ groups"}, {"frequency_cm-1": 319, "symmetry": "B3g", "relative_intensity": null, "raman_active": true, "kinetic_energy": "F 100%", "motion": "bends ZrF₈ groups"}, {"frequency_cm-1": 322, "symmetry": "B3u (∥ a)", "relative_intensity": 4, "raman_active": false, "kinetic_energy": "F 96%", "motion": "stretches Zr–F antisymmetrically"}, {"frequency_cm-1": 325, "symmetry": "B1g", "relative_intensity": null, "raman_active": true, "kinetic_energy": "F 97%", "motion": "bends ZrF₈ groups"}, {"frequency_cm-1": 326, "symmetry": "B2g", "relative_intensity": null, "raman_active": true, "kinetic_energy": "F 85%", "motion": "bends ZrF₈ groups"}, {"frequency_cm-1": 329, "symmetry": "B2u (∥ b)", "relative_intensity": 0, "raman_active": false, "kinetic_energy": "F 100%", "motion": "bends ZrF₈ groups"}, {"frequency_cm-1": 329, "symmetry": "Ag", "relative_intensity": null, "raman_active": true, "kinetic_energy": "F 93%", "motion": "bends ZrF₈ groups"}, {"frequency_cm-1": 330, "symmetry": "Au", "relative_intensity": null, "raman_active": false, "kinetic_energy": "F 100%", "motion": "bends ZrF₈ groups"}, {"frequency_cm-1": 333, "symmetry": "B1g", "relative_intensity": null, "raman_active": true, "kinetic_energy": "F 100%", "motion": "bends ZrF₈ groups"}, {"frequency_cm-1": 336, "symmetry": "B3g", "relative_intensity": null, "raman_active": true, "kinetic_energy": "F 100%", "motion": "bends ZrF₈ groups"}, {"frequency_cm-1": 337, "symmetry": "B1u (∥ c)", "relative_intensity": 0, "raman_active": false, "kinetic_energy": "F 94%", "motion": "bends ZrF₈ groups"}, {"frequency_cm-1": 339, "symmetry": "B2g", "relative_intensity": null, "raman_active": true, "kinetic_energy": "F 91%", "motion": "bends ZrF₈ groups"}, {"frequency_cm-1": 346, "symmetry": "B3u (∥ a)", "relative_intensity": 0, "raman_active": false, "kinetic_energy": "F 92%", "motion": "bends ZrF₈ groups"}, {"frequency_cm-1": 362, "symmetry": "B2u (∥ b)", "relative_intensity": 0, "raman_active": false, "kinetic_energy": "F 100%", "motion": "bends ZrF₈ groups"}, {"frequency_cm-1": 363, "symmetry": "B2g", "relative_intensity": null, "raman_active": true, "kinetic_energy": "F 98%", "motion": "bends ZrF₈ groups"}, {"frequency_cm-1": 363, "symmetry": "Ag", "relative_intensity": null, "raman_active": true, "kinetic_energy": "F 99%", "motion": "bends ZrF₈ groups"}, {"frequency_cm-1": 363, "symmetry": "B3u (∥ a)", "relative_intensity": 0, "raman_active": false, "kinetic_energy": "F 99%", "motion": "bends ZrF₈ groups"}, {"frequency_cm-1": 369, "symmetry": "Au", "relative_intensity": null, "raman_active": false, "kinetic_energy": "F 100%", "motion": "bends ZrF₈ groups"}, {"frequency_cm-1": 369, "symmetry": "B1u (∥ c)", "relative_intensity": 0, "raman_active": false, "kinetic_energy": "F 100%", "motion": "bends ZrF₈ groups"}, {"frequency_cm-1": 376, "symmetry": "B3g", "relative_intensity": null, "raman_active": true, "kinetic_energy": "F 100%"}, {"frequency_cm-1": 376, "symmetry": "B1g", "relative_intensity": null, "raman_active": true, "kinetic_energy": "F 100%"}, {"frequency_cm-1": 382, "symmetry": "Ag", "relative_intensity": null, "raman_active": true, "kinetic_energy": "F 99%", "motion": "bends ZrF₈ groups"}, {"frequency_cm-1": 386, "symmetry": "B2g", "relative_intensity": null, "raman_active": true, "kinetic_energy": "F 99%", "motion": "bends ZrF₈ groups"}, {"frequency_cm-1": 390, "symmetry": "B1u (∥ c)", "relative_intensity": 0, "raman_active": false, "kinetic_energy": "F 98%", "motion": "bends ZrF₈ groups"}, {"frequency_cm-1": 391, "symmetry": "B3u (∥ a)", "relative_intensity": 0, "raman_active": false, "kinetic_energy": "F 99%", "motion": "bends ZrF₈ groups"}, {"frequency_cm-1": 394, "symmetry": "B2u (∥ b)", "relative_intensity": 0, "raman_active": false, "kinetic_energy": "F 100%", "motion": "stretches Zr–F antisymmetrically"}, {"frequency_cm-1": 395, "symmetry": "B1g", "relative_intensity": null, "raman_active": true, "kinetic_energy": "F 100%", "motion": "stretches Zr–F antisymmetrically"}, {"frequency_cm-1": 409, "symmetry": "B1u (∥ c)", "relative_intensity": 60, "raman_active": false, "kinetic_energy": "F 82%, Zr 18%", "motion": "stretches Zr–F antisymmetrically"}, {"frequency_cm-1": 413, "symmetry": "B3g", "relative_intensity": null, "raman_active": true, "kinetic_energy": "F 100%", "motion": "stretches Zr–F antisymmetrically"}, {"frequency_cm-1": 416, "symmetry": "Au", "relative_intensity": null, "raman_active": false, "kinetic_energy": "F 100%", "motion": "stretches Zr–F antisymmetrically"}, {"frequency_cm-1": 428, "symmetry": "Au", "relative_intensity": null, "raman_active": false, "kinetic_energy": "F 70%, Zr 30%", "motion": "stretches Zr–F antisymmetrically"}, {"frequency_cm-1": 429, "symmetry": "Ag", "relative_intensity": null, "raman_active": true, "kinetic_energy": "F 81%, Zr 19%", "motion": "stretches Zr–F antisymmetrically"}, {"frequency_cm-1": 432, "symmetry": "B3g", "relative_intensity": null, "raman_active": true, "kinetic_energy": "F 70%, Zr 30%", "motion": "stretches Zr–F antisymmetrically"}, {"frequency_cm-1": 441, "symmetry": "B3u (∥ a)", "relative_intensity": 72, "raman_active": false, "kinetic_energy": "F 80%, Zr 19%", "motion": "stretches Zr–F antisymmetrically"}, {"frequency_cm-1": 450, "symmetry": "B2u (∥ b)", "relative_intensity": 100, "raman_active": false, "kinetic_energy": "F 73%, Zr 27%", "motion": "stretches Zr–F antisymmetrically"}, {"frequency_cm-1": 451, "symmetry": "B1g", "relative_intensity": null, "raman_active": true, "kinetic_energy": "F 71%, Zr 28%", "motion": "stretches Zr–F antisymmetrically"}, {"frequency_cm-1": 456, "symmetry": "Ag", "relative_intensity": null, "raman_active": true, "kinetic_energy": "F 76%, Zr 23%", "motion": "stretches Zr–F antisymmetrically"}, {"frequency_cm-1": 471, "symmetry": "B2g", "relative_intensity": null, "raman_active": true, "kinetic_energy": "F 70%, Zr 28%", "motion": "stretches Zr–F antisymmetrically"}, {"frequency_cm-1": 473, "symmetry": "B3u (∥ a)", "relative_intensity": 9, "raman_active": false, "kinetic_energy": "F 70%, Zr 28%", "motion": "stretches Zr–F antisymmetrically"}, {"frequency_cm-1": 481, "symmetry": "B1u (∥ c)", "relative_intensity": 7, "raman_active": false, "kinetic_energy": "F 78%, Zr 21%", "motion": "stretches Zr–F antisymmetrically"}, {"frequency_cm-1": 521, "symmetry": "B2g", "relative_intensity": null, "raman_active": true, "kinetic_energy": "F 84%, Zr 16%", "motion": "stretches Zr–F"}, {"frequency_cm-1": 522, "symmetry": "B1u (∥ c)", "relative_intensity": 0, "raman_active": false, "kinetic_energy": "F 99%", "motion": "stretches Zr–F symmetrically"}, {"frequency_cm-1": 524, "symmetry": "B2g", "relative_intensity": null, "raman_active": true, "kinetic_energy": "F 86%", "motion": "stretches Zr–F"}, {"frequency_cm-1": 528, "symmetry": "B3u (∥ a)", "relative_intensity": 0, "raman_active": false, "kinetic_energy": "F 99%", "motion": "stretches Zr–F symmetrically"}, {"frequency_cm-1": 529, "symmetry": "Ag", "relative_intensity": null, "raman_active": true, "kinetic_energy": "F 99%", "motion": "stretches Zr–F symmetrically"}]}, "structure": {"cell": {"a": 9.696, "b": 5.609, "c": 11.921}, "sites": [["Ba", "4c", 0.0547, 0.25, 0.1604], ["Ba", "4c", 0.1389, 0.25, 0.5585], ["Zr", "4c", 0.2574, 0.25, 0.8586], ["F", "4c", 0.3524, 0.25, 0.0254], ["F", "4c", 0.3649, 0.25, 0.692], ["F", "8d", 0.0923, 0.0115, 0.363], ["F", "8d", 0.1428, 0.0153, 0.9621], ["F", "8d", 0.1575, 0.0103, 0.7539]], "relaxed_in": "r²SCAN", "starting_structure": "a calculated one from the Materials Project"}, "ground_state": {"method": "r²SCAN", "program": "dft", "energy_above_hull_meV_per_atom": 0, "magnetic_order": "none"}, "notes_on_the_results": {"notes": ["The Born charges, as means over directions and each element's atoms, are 2.72 for Ba, 4.44 for Zr and −1.23 for F. A line's dipole needn't follow from the mean Born charges, since their principal values run from −1.75 to −0.79 for F."]}, "run_times": {"this_property": ["r²SCAN DFPT Γ-point phonons, permittivity and Born charges with their ground state (44 atoms, 16 k-points, further k-points of its own for the field's response): 3.1 min on 16 vCPUs (AMD EPYC)."]}}